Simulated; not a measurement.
{"formula": "Co2NbGa", "space_group": "Fm-3m", "property": "magnetocrystalline anisotropy and orbital moments", "method": {"name": "r²SCAN with spin–orbit coupling, by second variation with a local stand-in for r²SCAN's exchange–correlation kernel in the spins' response", "program": "dft", "known_error": "We haven't tested its orbital moments against measurements."}, "notes": ["Orbital moments are means over a site's atoms, within atomic spheres, in second variation, and positive where parallel to the atom's spin.", "The finest k-mesh has 729 points, with 42 empty bands and a smearing of 0.1 eV.", "The remaining notes are on the crystal's structure and ground state.", "r²SCAN can give a metal moments that are too large, or that the real one lacks, and can choose the wrong order."], "values": {"anisotropy_constant_MJ_per_m3": null, "spin_magnetisation_T": 0.45, "orbital_moments_μB": {"spins along a": {"Co": 0.032, "Nb": -0.005}}}, "measured": ["Measured: saturation moment per atom 0.4475 μB (10 K, magnetization).", "Measured: saturation moment per atom 0.347 μB (at 4.2 or 5 K)."], "structure": {"cell": {"a": 5.924}, "sites": [["Co", "8c", 0.25, 0.25, 0.25], ["Nb", "4a", 0, 0, 0], ["Ga", "4b", 0.5, 0.5, 0.5]], "relaxed_in": "r²SCAN", "starting_structure": "a measured one from the Crystallography Open Database"}, "ground_state": {"method": "r²SCAN", "program": "dft", "energy_above_hull_meV_per_atom": 0, "magnetic_order": "ferromagnetic"}, "notes_on_the_results": {"notes": ["Spin–orbit coupling is added to the collinear state by second variation. In r²SCAN the spin moments within atomic spheres are Co 1.18, Nb −0.11 μB.", "The crystal and its order are cubic, so to second order in the coupling no direction is favoured. The fourth-order constant that is left isn't calculated. In a metal it is usually some hundredths of a MJ/m³, but can be much more where an atom has a large orbital moment."]}, "run_times": {"this_property": ["r²SCAN single point with force-theorem magnetic anisotropy (4 atoms, 9×9×9 k-mesh, spin-polarised): 26 s on 4 vCPUs (AMD EPYC)."]}}